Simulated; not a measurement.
{"formula": "PuSi2", "space_group": "P6/mmm", "property": "phonon-limited electrical resistivity", "method": {"name": "Harmonic phonons and their coupling to each spin's electrons by linear response in PBEsol, without spin–orbit coupling, and then the Boltzmann equation with the spins held in the ground state's order, whose result our own script scales to the converged plasma energies", "program": "dft", "known_error": "It leaves out magnons and disorder of the spins, and in our tests it gave 0.24 to 0.79 times the measured resistivities of seven magnets that are ordered at 300 K, and Fe's current a polarisation of 21%, against 77% measured in a film (arXiv:2412.20531), but no crystal in those tests has f electrons among its bands."}, "notes": ["The mesh of phonons stands for a supercell 12 Å wide.", "The resistivity that is given without an axis is the inverse of the conductivity's mean over directions, any mean free path is a mean too, and each plasma energy a root mean square.", "Magnons and disorder of the spins are left out. They add to the resistivity and mix the two spins' currents, the more so the nearer the ordering temperature is, which isn't calculated here. PBEsol treats the f electrons of Pu as ordinary band electrons, which is wrong where they are nearly localised. Spin–orbit coupling, which mixes the spins, is left out too, and may matter with Pu.", "A magnet's phonons are interpolated plainly, with no correction from the mesh for the Fermi surface, which can put λ a fifth or more off.", "These numbers are for spins that are held in order, which can itself make directions differ. If the real crystal orders only below 300 K, or not at all, then at 300 K its current isn't polarised, and any disordered moments may scatter more than the phonons do.", "It's in PBEsol since we don't run r²SCAN's linear response on magnets.", "The remaining notes are on the crystal's structure and ground state.", "A partly filled 5f shell has several states in r²SCAN, and a calculation can end in one that is up to 0.1 eV per atom above the lowest, with another gap and another ranking of the magnetic orders. In our tests, r²SCAN's volumes for metals with moments on plutonium ran from 6% too small to 10% too large.", "The ground state's moments on plutonium are the spins alone, without the orbital moments that spin–orbit coupling brings. The real moments on plutonium, and their order, may be quite different, and in many such metals they vanish.", "DFT can miss strong correlation in the 5f bands of plutonium, so the real states at the Fermi level may be quite different.", "r²SCAN can give a metal moments that are too large, or that the real one lacks, and can choose the wrong order."], "caution": "Some of these results are doubtful; see the notes after them.", "structure": {"cell": {"a": 4.022, "c": 4.021}, "sites": [["Pu", "1a", 0, 0, 0], ["Si", "2d", "1/3", "2/3", 0.5]], "relaxed_in": "r²SCAN", "starting_structure": "a calculated one from the Materials Project"}, "values": {"resistivity_300K_microohm_cm": 49, "principal_resistivity_300K_microohm_cm": [32, 61, 72], "current_weighted_mean_free_path_300K_nm": 4.8, "size_of_the_currents_spin_polarisation_percent": 0, "carriers_by_spin": {"each": {"plasma_energy_eV": 1.3, "states_at_fermi_level_per_eV_per_atom": 0.97, "electron_phonon_coupling_lambda": 0.12, "transport_electron_phonon_coupling": 0.18}}}, "ground_state": {"method": "r²SCAN", "program": "dft", "energy_above_hull_meV_per_atom": 0, "magnetic_order": "antiferromagnetic", "kind_of_order_is_decided_in_this_method": false}, "notes_on_the_results": {"notes": ["The values aren't for the structure given, but for the one to which it relaxes again in PBEsol, where its volume is 4.9% smaller and its cell's proportions change by 4%. The moments within its atoms' spheres are 5% below the ground state's.", "The two spins conduct alike along every direction, so the current isn't polarised.", "Any mean free path isn't scaled to the converged plasma energies, and its convergence wasn't checked. With an eighth of the points on the mesh for the Fermi surface, the resistivity differs by up to 8%. For any spin that carries much of the current, the full mesh's density of states is within 3% of the converged one. The phonons' own mesh wasn't refined. At q = (0, 0, 0.5), q = (0, 0.25, 0.5), q = (0.5, 0, 0), q = (0.5, 0, 0.5), q = (0.5, −0.25, 0) and q = (0.5, −0.25, 0.5) in the reciprocal axes of the cell that is given, where a distortion would double the magnetic cell, the phonons are merely interpolated, so an instability there could be missed.", "The remaining notes are on the crystal's structure and ground state.", "In its magnetic order, a distortion strains the crystal by up to 0.3%, which is averaged out in the structure that is given.", "Spin–orbit coupling takes the ground state's density of states at the Fermi level from 0.42 to 0.52 per eV per atom.", "Its orders lie further apart than couplings of spins could put them, mostly by their fillings of the 5f orbitals, so the order is in doubt."]}, "run_times": {"this_property": ["PBEsol single point, 2 runs (6 atoms, spin-polarised): 6 s (72 k-points) and 32 s (810 k-points) on 4 vCPUs.", "PBEsol relaxation (6 atoms, 336 k-points, spin-polarised, 6 steps): 19 s on 16 vCPUs (Intel Xeon).", "PBEsol DFPT electron–phonon coupling with its ground state and Boltzmann resistivity (6 atoms, 486 k-points, 18-point q-mesh, 9,216-point fine k- and q-mesh, spin-polarised): 44 min on 60 vCPUs (Intel Xeon).", "Together these used 44 vCPU-hours."]}}